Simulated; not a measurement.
{"formula": "TaAs", "space_group": "I4_1md", "property": "barrier to an atom's migration", "of": {"atom": "As", "mechanism": "interstitial", "path": "the easiest that leads in all three directions"}, "method": {"name": "r²SCAN in a supercell, on paths from nudged elastic bands in the learned potential PET-MAD", "program": "Our DFT code, with UPET 0.3.1 and ASE 3.30 for the paths"}, "notes": ["The barrier is the least energy, above the lowest form of one isolated interstitial, at which the hops that were found join into one network in three directions. The energy to make the interstitial, its binding to other defects, and zero-point motion are left out.", "The potential's own values and the hops' lengths come from structures that the learned potential PET-MAD relaxed and DFT didn't. The potential was trained on r²SCAN.", "The limiting hop is that of DFT's path, and needn't be the one that sets the potential's own barrier.", "Fixed settings of the search for hops, unless a run says otherwise: BFGS relaxes the defect's forms to 0.015 eV/Å or for 150 steps, whichever comes first. A band starts with 5 to 9 images between its ends, and has springs of 1 eV/Å² and the improved tangent. FIRE moves it to 0.3 eV/Å or for 25 steps, and then, with its top image climbing and looser limits for the others, to 0.04 eV/Å or for 80 steps. A band that passes a resting place is split there. A top image that hasn't settled is then moved on its own, by BFGS. A hop is given up if its ends relax to other places, if over 0.12 eV/Å is left on its top image, or if an atom jumps over 2.2 Å between images. In a larger cell BFGS relaxes each form and saddle to 0.01 eV/Å or for 110 steps, with a saddle kept from moving along its band. Any band still running 120 minutes into the search is stopped, and so is any relaxation at 180 minutes.", "Fixed settings of DFT's correction of a hop: it takes up to 10 quasi-Newton steps, which start from the potential's force constants and move no atom over 0.2 Å. They end once the next is predicted to change the energy by under 0.02 eV, or 0.06 after the last that is allowed, and that change is added. A saddle whose first forces reach 0.15 eV/Å (rms) is also tested by a step off it.", "The values leave out spin–orbit coupling."], "caution": "Some of these results are doubtful; see the notes after them.", "values": {"barrier_in_all_three_directions_eV": 1.59, "hops_calculated_in_DFT": [{"between": "form A and form A", "length_Å": 3.39, "direction": "along ⟨201⟩", "saddle_above_the_lowest_form_eV": 1.59}, {"between": "form B and form B", "atoms_move_by_Å": [1.99, 1.94], "saddle_above_the_lowest_form_eV": 1.84}], "energy_above_the_lowest_form_eV": {"form A": 0.0, "form B": 1.06}, "neighbours_of_the_moving_atom": {"at_the_limiting_saddle": "2 As at 2.31 Å and 2 Ta at 2.40 to 2.54 Å", "nearest_other_atom_there": "As at 3.19 Å", "nearest_As_there_had_they_not_moved": "1.94 Å"}, "by_the_learned_potential_alone": {"barrier_in_all_three_directions_without_size_correction_eV": 1.15, "energies_along_the_limiting_hop_without_size_correction_eV": [0.0, 0.65, 0.95, 0.95, 1.25, 0.95, 0.74, 0.54, 0.0], "limiting_hop_bows_by_Å": 0.2}}, "structure": {"cell": {"a": 3.442, "c": 11.713}, "sites": [["Ta", "4a", 0, 0, 0], ["As", "4a", 0, 0, 0.4174]], "relaxed_in": "r²SCAN", "starting_structure": "a calculated one from the Materials Project"}, "ground_state": {"method": "r²SCAN", "program": "our DFT code", "energy_above_hull_meV_per_atom": 0, "magnetic_order": "none"}, "notes_on_the_results": {"notes": ["The supercell has 64 atoms and repeats every 9.7 Å, with the crystal's lattice held. The interstitial is neutral, since the crystal comes out as a metal. If the real one has a gap, its interstitial may be charged, and have another barrier.", "As the potential relaxes it in this supercell, without DFT, the interstitial can rest in several forms. Form A is at (0.50, 0.00, 0.58), with 3 Ta at 2.37 Å and 6 As at 2.68 Å. Form B, which is 0.22 eV higher, is at (0.00, 0.00, 0.58), with 3 As at 2.37 to 2.43 Å and 6 Ta at 2.54 to 2.60 Å.", "The barrier isn't corrected for the strain between the defect and its periodic copies, which is often worth 0.1 eV. The potential's correction, from a cell of 256 atoms (18.1 Å), wasn't applied, since the potential is too far from r²SCAN here.", "On the potential's interstitial and saddle, r²SCAN found forces of 0.19 eV/Å (rms). Relaxing them in r²SCAN moved atoms by up to 0.15 Å. That took 1 step for the interstitial and 2 steps for the saddle.", "The easiest path, which crosses the crystal along a, or along a like direction in a separate row, takes 1.40 eV, by a calculation that rests partly on structures which only the potential relaxed.", "The saddle that limits the potential's easiest path in the larger cell lies there at 0.92 eV, against 1.18 eV in the supercell, so the cell's size may matter more than usual.", "In the supercell the potential has 1.18 eV for the saddle that limits its own easiest path, and on the same structures, with no atom moved, a second potential, PET-OMat, has 1.06 eV.", "The search follows a limited number of forms and hops, and can miss a lower path. Of 16 candidate hops, 15 were followed to a saddle, and 10 of those proved to be several hops in a row.", "The remaining notes are on the crystal's structure and ground state.", "Only estimates put some other structures of this formula higher, so one may still be lower. They rest partly on a stored DFT result in VASP's r²SCAN, shifted by a fit to the scale of our DFT code's r²SCAN, and partly on a structure that a learned potential relaxed, and DFT didn't.", "The ground state's bands, in r²SCAN, touch or overlap only slightly, and that functional can close a real gap."]}, "run_times": {"this_property": ["The learned potential PET-MAD, relaxations and nudged elastic bands for an interstitial's hops (65 atoms, at least 15 paths, minima and saddles relaxed again with 257 atoms): 19 min on 16 vCPUs (Intel Xeon).", "The learned potential PET-MAD, finite-difference Hessian to precondition DFT's steps, 4 runs (65 atoms): 41 to 66 s each on 4 vCPUs, summing to 3.8 min.", "Our DFT code, r²SCAN single point, 11 runs (65 atoms, 54 k-points): 2.6 to 7.2 min each on 16 vCPUs, summing to 46 min.", "Together these used 18 vCPU-hours."]}}